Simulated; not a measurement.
{"formula": "Hf2Sb3Te", "space_group": "Cm", "property": "plasma frequency and Fermi velocity", "method": {"name": "r²SCAN+rVV10", "program": "The DFT code and BoltzTraP2 26.3.1", "known_error": "In our tests on 28 metals, its plasma frequencies missed the measured ones by 13% in the median and were mostly too high, most of all in the magnets Fe and FeSn, at 1.7 and 2.6 times the measured."}, "notes": ["BoltzTraP2 interpolated the bands from 396 irreducible k-points. The sums over the Fermi surface are at 300 K, without spin–orbit coupling. The plasma frequency is Drude's, unscreened. All electrons are taken to have one mean free path λ, which isn't calculated. Correlations that make electrons heavier are left out."], "values": {"plasma_frequency_eV": 2.97, "rms_fermi_velocity_1e5_m_per_s": 4.65, "resistivity_times_mean_free_path_1e-16_ohm_m2": 27.4, "lowest_plasma_frequency_eV": 2.46, "highest_plasma_frequency_eV": 3.35, "resistivity_times_mean_free_path_along_best_axis_1e-16_ohm_m2": 21.3, "resistivity_times_mean_free_path_along_worst_axis_1e-16_ohm_m2": 36.9}, "structure": {"cell": {"a": 10.51, "b": 3.701, "c": 8.657, "beta": 118.96}, "sites": [["Hf", "2a", 0, 0, 0], ["Hf", "2a", 0.3092, 0, 0.3769], ["Sb", "2a", 0.0067, 0, 0.6582], ["Sb", "2a", 0.3009, 0, 0.7193], ["Sb", "2a", 0.7474, 0, 0.0729], ["Te", "2a", 0.5616, 0, 0.2995]], "relaxed_in": "r²SCAN+rVV10", "starting_structure": "a calculated one from the Materials Project"}, "ground_state": {"method": "r²SCAN+rVV10", "program": "dft", "energy_above_hull_meV_per_atom": 26, "magnetic_order": "none"}, "notes_on_the_results": {"notes": ["The plasma frequency is 3.35 eV along a, 3.02 along b and 2.46 normal to the ab plane, with a root mean square of 2.97. On their own k-mesh, these sums have 0.38 states per eV and atom at the Fermi level.", "The resistivity times λ is 21.3 × 10⁻¹⁶ Ω m² at 5° from a, 28.2 along b and 36.9 at 5° from the normal to the ab plane, with a harmonic mean of 27.4."]}, "run_times": {"this_property": ["r²SCAN+rVV10 single point with band energies, 3 runs (6 atoms, 300 k-points): from 14 s (bands at 144 k-points) to 27 s (bands at 320 k-points) on 16 vCPUs (AMD EPYC), summing to 60 s.", "BoltzTraP2, band interpolation and Boltzmann transport, 2 runs (6 atoms, 3 bands): 4 s (144 irreducible k-points) and 4 s (396 irreducible k-points) on 4 vCPUs (AMD EPYC).", "Together these used 17 vCPU-minutes."]}}